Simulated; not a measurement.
{"formula": "RbAg2BiCl6", "space_group": "R3", "property": "effective masses", "method": {"name": "r²SCAN+rVV10 without spin–orbit coupling or phonons, as the bare bands' conductivity masses, averaged over each edge's carriers at 300 K", "program": "The DFT code and BoltzTraP2 26.3.1", "known_error": "Without spin–orbit coupling, masses in compounds of Tl, Pb, Bi, Po or At can be far off, and in our tests on two lead chalcogenides were about four times the measured ones or more."}, "notes": ["A carrier's mass is the harmonic mean over directions.", "The distance to the next band is the least at one k-point, among the states within 0.1 eV of the edge.", "Spin–orbit coupling on its heavy atoms can change the masses markedly.", "Coordinates of k are in the reciprocal axes of the conventional cell.", "The remaining notes are on the crystal's structure and ground state.", "r²SCAN+rVV10 puts Cu's and Ag's filled d levels too high, so such a compound's gap is typically 1 to 2 eV too narrow, and can close.", "With spin–orbit coupling a gap in r²SCAN+rVV10 is usually too narrow, so it needn't be nearer the real one than the gap without."], "caution": "Some of these results are doubtful; see the notes after them.", "values": {"electron_mass_mₑ": 1.4, "electron_masses_by_direction_mₑ": {"in the ab plane": 0.96, "along c": 7.8}, "electron_density_of_states_mass_mₑ": 2.0, "effective_density_of_conduction_states_at_300_K_per_cm3": 7.1e+19, "conduction_bottom_at": "Γ", "distance_to_the_next_conduction_band_eV": 0.43, "hole_mass_mₑ": 1.6, "hole_masses_by_direction_mₑ": {"in the ab plane": 1.8, "along c": 1.2}, "hole_density_of_states_mass_mₑ": 6.3, "effective_density_of_valence_states_at_300_K_per_cm3": 3.9e+20, "valence_top_at": "zone-boundary point k = (0, 0.5, 1)", "distance_to_the_next_valence_band_eV": 0.0}, "structure": {"cell": {"a": 7.123, "c": 19.002}, "sites": [["Rb", "3a", 0, 0, 0], ["Ag", "3a", 0, 0, 0.2035], ["Ag", "3a", 0, 0, 0.7295], ["Bi", "3a", 0, 0, 0.5316], ["Cl", "9b", 0.0113, 0.3338, 0.7951], ["Cl", "9b", 0.1047, 0.7582, 0.2899]], "relaxed_in": "r²SCAN+rVV10", "starting_structure": "a calculated one from the Alexandria database"}, "ground_state": {"method": "r²SCAN+rVV10", "program": "dft", "energy_above_hull_meV_per_atom": 37, "magnetic_order": "none"}, "notes_on_the_results": {"notes": ["HSE06 puts the conduction bottom at zone-boundary point k = (0, 0, 1.5), so the electrons' masses may differ from these.", "With spin–orbit coupling the conduction bottom is at a point near k = (0, 0, 0.75), so the electrons' masses may differ from these."]}, "run_times": {"this_property": ["r²SCAN+rVV10 single point with band energies, 2 runs (10 atoms, 50 k-points): 11 s (bands at 3 k-points) and 24 s (bands at 40 k-points) on 4 vCPUs (Intel Xeon).", "r²SCAN+rVV10 single point with band energies, 4 runs (10 atoms, 50 k-points): from 9 s (bands at 283 k-points) to 67 s (bands at 320 k-points) on 16 vCPUs, summing to 2.4 min.", "BoltzTraP2, band interpolation and Boltzmann transport (10 atoms, 4 bands, 558 irreducible k-points): 17 s on 4 vCPUs (AMD EPYC).", "Together these used 42 vCPU-minutes."]}}